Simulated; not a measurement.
{"formula": "HfRh2Au", "space_group": "P4/mmm", "property": "magnetic moments under pressure", "method": {"name": "r²SCAN, from cells of slightly less and more volume with the shape and atoms relaxed, at 0 K", "program": "dft", "known_error": "In our tests of r²SCAN on three strongly magnetic metals, the net moment's fall with pressure was within 12% of the measured one in two of them, but three times too small in YFe₂, and in 29 crystals whose d ln m/d ln V was 1 or more, another meta-GGA found no magnetic order in half, and typically differed by a factor of two in the rest."}, "notes": ["The values leave out spin–orbit coupling."], "caution": "The crystal's structure or ground state is in some doubt; see the notes after the results.", "structure": {"cell": {"a": 4.076, "c": 3.801}, "sites": [["Hf", "1a", 0, 0, 0], ["Rh", "2e", 0, 0.5, 0.5], ["Au", "1c", 0.5, 0.5, 0]], "relaxed_in": "r²SCAN", "starting_structure": "a calculated one from the Alexandria database"}, "values": {"log_moment_slope_with_log_volume": 5.19, "hydrostatic_bulk_modulus_GPa": 218}, "ground_state": {"method": "r²SCAN", "program": "dft", "energy_above_hull_meV_per_atom": 0, "magnetic_order": "ferromagnetic", "kind_of_order_is_decided_in_this_method": false}, "notes_on_the_results": {"notes": ["With 2% less and more volume (steps of 0.02 in ln V), and the shape and atoms relaxed, in the same magnetic order, the pressure changes by +4.57 and −4.16 GPa, which is a bulk modulus of 218 GPa. Each 1% of volume changes a by 0.35% and c by 0.31%.", "The integral of the spin density's size, which is 0.16 μB per atom, changes by −12.05% when squeezed and by +8.71% when stretched, so d ln m/d ln V is 5.19. The net moment changes by −0.046 and +0.031 μB per formula unit.", "The remaining notes are on the crystal's structure and ground state.", "The magnetic order is undecided, since the lowest states are too close to rank with confidence. DFT often gives a metal weak moments that the real one lacks, so this one's may not be real."]}, "run_times": {"this_property": ["r²SCAN relaxation in a fixed cell, 7 runs (4 atoms, 3,072 k-points, spin-polarised, 1 step): 12 to 15 s each on 16 vCPUs (AMD EPYC), summing to 95 s."]}}